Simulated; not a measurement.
{"formula": "Al4(PO4)3(OH)3", "space_group": "C2/c", "property": "spin–orbit splittings at the band edges", "method": {"name": "r²SCAN with spin–orbit coupling", "program": "dft", "known_error": "In our tests on 11 semiconductors with no atom heavier than tellurium, r²SCAN's split-off energies were typically 5% under the measured ones (in Carrier and Wei, arXiv:cond-mat/0403409), while its gaps are usually too narrow, and its spin splittings have had only one test against measurement (Sakano et al., arXiv:1205.3005)."}, "notes": ["The bands, and so the gap, were made self-consistent with spin–orbit coupling, with no atom moved.", "The crystal has an inversion, which with time reversal keeps every level twofold, so no band's spins are split.", "Coordinates of k are in the reciprocal axes of the conventional cell.", "The remaining notes are on the crystal's structure and ground state.", "The gap in r²SCAN is typically 20 to 30% too narrow, by our tests."], "structure": {"cell": {"a": 18.992, "b": 7.173, "c": 7.157, "beta": 101.81}, "sites": [["Al", "8f", 0.076, 0.2291, 0.159], ["Al", "8f", 0.1676, 0.4943, 0.8477], ["H", "4e", 0, 0.0033, 0.25], ["H", "8f", 0.2018, 0.293, 0.1084], ["P", "4e", 0, 0.6175, 0.25], ["P", "8f", 0.1686, 0.1336, 0.5885], ["O", "4e", 0, 0.1381, 0.25], ["O", "8f", 0.0213, 0.262, 0.9237], ["O", "8f", 0.0645, 0.4886, 0.2381], ["O", "8f", 0.1117, 0.0082, 0.1058], ["O", "8f", 0.1414, 0.2559, 0.4068], ["O", "8f", 0.1613, 0.3791, 0.0924], ["O", "8f", 0.1827, 0.2659, 0.7586], ["O", "8f", 0.2378, 0.0376, 0.5674]], "relaxed_in": "r²SCAN", "starting_structure": "a measured one from the Crystallography Open Database"}, "values": {"r²SCAN_gap_without_the_coupling_eV": 6.57, "r²SCAN_gap_with_the_coupling_eV": 6.57, "valence_top_at": "near k = (0.27, 0.35, 0.38)", "conduction_bottom_at": "Γ", "valence_spin_splitting_meV": 0, "valence_spin_splitting_coefficient_α_eV_Å": 0, "conduction_spin_splitting_meV": 0, "conduction_spin_splitting_coefficient_α_eV_Å": 0}, "ground_state": {"method": "r²SCAN", "program": "dft", "energy_above_hull_meV_per_atom": 0, "magnetic_order": "none"}, "notes_on_the_results": {"notes": ["Without the coupling, neither edge is a threefold level that lies clear of the other bands, so no split-off energy is given."]}, "run_times": {"this_property": ["r²SCAN+SOC single point with band energies (50 atoms, 24 k-points, with a search for the band edges over many further k-points): 44 s on 16 vCPUs (AMD EPYC)."]}}